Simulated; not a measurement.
{"formula": "Ag3SbO4", "space_group": "P4_122", "property": "quasiparticle band gap", "method": {"name": "G₀W₀ from HSE06 with the DFT code's correction for the incomplete basis, without phonons or spin–orbit coupling, but for the values that name the coupling", "program": "The DFT code, with the basis correction from", "known_error": "In our tests on 27 compounds of Ag, G₀W₀ from HSE06 with the basis correction and the self-energy's diagonal alone missed 14 measured band gaps by 0.3 eV on average (by 11% in the median) and by 0.8 at worst, and was too wide in 13 and too narrow in 1. It lay from 0.01 eV above to 1.25 eV above the 13 measured optical gaps, which excitons can lower, and differed from them by 20% in the median. Spin–orbit coupling was included in 1 of those tests."}, "notes": ["For the gap with spin–orbit coupling, each band edge is moved as the coupling moves it in r²SCAN."], "structure": {"cell": {"a": 7.15, "c": 8.735}, "sites": [["Ag", "4a", 0, 0.1804, 0], ["Ag", "4a", 0, 0.7374, 0], ["Ag", "4b", 0.5, 0.7992, 0], ["Sb", "4b", 0.5, 0.2791, 0], ["O", "8d", 0.0866, 0.3047, 0.7337], ["O", "8d", 0.3042, 0.4842, 0.9799]], "relaxed_in": "r²SCAN", "starting_structure": "a calculated one from the Materials Project"}, "values": {"band_gap_eV": 1.75, "gap_type": "indirect", "valence_top_at": "A", "conduction_bottom_at": "Γ", "least_direct_gap_eV": 2.17, "least_direct_gap_at": "Γ", "numerical_error_eV": 0.25, "quasiparticle_weight_at_valence_top": 0.77, "quasiparticle_weight_at_conduction_bottom": 0.82, "gap_between_the_same_states_in_HSE06_eV": 1.07, "gap_between_the_same_states_with_bare_exchange_eV": 8.0, "band_gap_with_spin_orbit_eV": 1.73, "least_direct_gap_with_spin_orbit_eV": 2.14}, "ground_state": {"method": "r²SCAN", "program": "dft", "energy_above_hull_meV_per_atom": 6, "band_gap_eV": 0.25, "band_gap_with_spin_orbit_eV": 0.23, "magnetic_order": "none"}, "notes_on_the_results": {"notes": ["On 16 k-points, with the screening and the empty bands cut off at 100 eV, G₀W₀'s gap is an unconverged 1.30 eV between the final edge states. Extrapolating the mesh, from 8 and 16 points, changes that by 0.00 eV. The DFT code's own correction for the incomplete basis, taken from two further runs on that finer mesh, one without it and one with it and with the program's own choice of bands and screening cutoff, changes it by +0.45 eV. The numerical error is about ±0.25 eV, mostly from the basis. The basis's share of that error isn't measured for this crystal, but is taken as 40% of the correction, and at least 0.25 eV.", "The compact d levels of Ag converge very slowly with the basis in GW, so where they form a band edge, the gap rests on the DFT code's correction for that basis, and may be off by a few tenths of an eV.", "As is usual, this G₀W₀ takes only the self-energy's diagonal, and linearises the quasiparticle equation. The weights Z are from the runs without the basis correction.", "The DFT code gives the quasiparticle levels and their correction for the basis, and our own scripts extrapolate them in k-points and interpolate them onto a denser mesh of k-points."]}, "run_times": {"this_property": ["G₀W₀@HSE06 quasiparticle energies with their ground state, 2 runs (32 atoms, 1,206 bands, 100 eV screening cutoff): 99 s (2×2×2 k-mesh) and 4.2 min (16 k-points) on 16 vCPUs (AMD EPYC).", "G₀W₀@HSE06 quasiparticle energies without the basis correction, with their ground state (32 atoms, 16 k-points, 1,206 bands, 100 eV screening cutoff): 18 min on 4 vCPUs (Intel Xeon).", "G₀W₀@HSE06 quasiparticle energies with the basis correction, with their ground state (32 atoms, 16 k-points, 806 bands, 100 eV screening cutoff): 17 min on 4 vCPUs (Intel Xeon).", "r²SCAN+SOC single point with band energies (32 atoms, 36 k-points, with a search for the band edges over many further k-points): 73 s on 16 vCPUs (AMD EPYC).", "r²SCAN single point with band energies (32 atoms, 54 k-points, bands at 1 k-point): 43 s on 4 vCPUs (AMD EPYC).", "Together these used 4.2 vCPU-hours."]}}